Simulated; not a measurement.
{"material": "amorphous Tb₀.₇P₀.₃O₁.₁N₀.₄₇ on GaN", "family": "amorphous insulators on GaN and silicon carbide", "design": {"channel": "GaN", "host": "Tb", "guest": "P", "share": 0.3, "nitrogen": 0.3}, "what": "one cell of amorphous Tb₀.₇P₀.₃O₁.₁N₀.₄₇", "formula": "Tb28N18O45P12", "method": "Quenched from the melt with the learned potential PET-MAD, which also gave the vibrations, and relaxed with its cell in r²SCAN (our DFT code). The gap with vibrations is from one snapshot, so its difference from the gap at rest is noisy. A gap is at Γ. It passes over one filled level for every 20 anions, and up to as many empty ones that are spread over fewer than ten atoms. The optical permittivity is from r²SCAN in VASP.", "check_against_measurements": {"summary": "Barriers for holes were compared with 18 photoemission values from three groups, mostly of simple oxides on GaN. A change of insulator within one group's values was 0.63 eV off, against 1.03 eV for predicting no change, but among the metal oxides alone it was hardly better than predicting no change. Barriers for electrons failed the same check (1.6 eV off, no better than no change), and oxynitrides, the interface's own dipole and the other properties are unchecked.", "properties": {"barrier for holes": {"bar": "missed, with an error in a change of 0.63 eV, where 0.5 was allowed and predicting no change gives 1.03", "least_change_taken_as_resolved": "0.65 eV"}}, "failed": {"barrier for electrons": "an error in a change of 1.63 eV, against a bar of 0.50 and 1.60 for predicting no change"}}, "known_limit": "Against 12 measured cases on GaN and SiC, ten of this method's conduction edges were within about 0.8 eV, as often high as low. MgO's was about 3 eV too low, and that of an oxide of Al and Ti 1.5 eV too high. So a change in the barrier for electrons between insulators was no better than predicting none. Where our DFT code holds a lanthanide's 4f shell in the core, it uses pslibrary's PAW files with an added f projector. That projector was set by agreement with VASP, so a repeat in VASP isn't wholly independent.", "caveats": ["The learned potential treated Tb as Y. DFT has Tb with its 4f shell in the core, so the edges leave out any 4f levels.", "By our own rule, a cell is partly crystallised if its cations' strongest Bragg peak is over half a perfect crystal's. Glassy ones have 0.15 to 0.4 of it, and some lie between.", "The hybrid's gaps of these glasses can miss those of real films by about 2 eV either way. Silica's is 9.9 eV against a measured 8.9 (Afanas'ev and Stesmans, 2000), and MgO's barriers on GaN are 2.3 eV for holes and 0.1 for electrons, against a measured 1.2 and 2.8 (Supardan and colleagues, 2019)."], "quench_ps": 13.8, "partly_crystallised": false, "density_g_cm3": 6.439, "optical_permittivity_zz": 3.728, "gap_ev": {"r2scan": 3.754, "hse06": 4.624, "dielectric_dependent_pbe0": 5.502, "dielectric_dependent_pbe0_with_vibrations": 5.431}, "cations": {"P": {"anions_around": 3.917, "median_bond_angstrom": 1.591}, "Tb": {"anions_around": 6.321, "median_bond_angstrom": 2.333}}, "largest_force_left_ev_angstrom": 0.055, "structure_from_learned_potential": {"lattice_angstrom": [[11.411, 0.0, 0.0], [0.0, 11.411, 0.0], [0.0, 0.0, 11.411]], "sites_fractional": [["P", 0.7204, 0.5033, 0.4854], ["P", 0.9829, 0.9949, 0.5526], ["N", 0.2517, 0.351, 0.769], ["Tb", 0.5676, 0.156, 0.9123], ["O", 0.5722, 0.6796, 0.2316], ["O", 0.3461, 0.7238, 0.0648], ["O", 0.9251, 0.2492, 0.6321], ["Tb", 0.9961, 0.4926, 0.4797], ["O", 0.6307, 0.9658, 0.6179], ["N", 0.1026, 0.7252, 0.8348], ["P", 0.5872, 0.3014, 0.3533], ["O", 0.7685, 0.7804, 0.2027], ["Tb", 0.4721, 0.6864, 0.4046], ["O", 0.3502, 0.5414, 0.5071], ["Tb", 0.5642, 0.5635, 0.794], ["Tb", 0.3065, 0.3793, 0.9678], ["Tb", 0.0515, 0.3584, 0.7526], ["Tb", 0.6035, 0.0049, 0.3059], ["O", 0.8919, 0.0949, 0.9955], ["N", 0.8471, 0.0285, 0.5945], ["P", 0.3752, 0.3222, 0.7107], ["O", 0.0477, 0.5054, 0.895], ["Tb", 0.406, 0.0138, 0.5222], ["O", 0.2214, 0.0189, 0.1652], ["N", 0.6048, 0.1765, 0.4163], ["Tb", 0.8746, 0.1259, 0.8093], ["O", 0.0059, 0.6851, 0.4803], ["O", 0.0409, 0.9177, 0.6472], ["N", 0.0554, 0.7548, 0.2537], ["N", 0.2476, 0.5732, 0.9367], ["O", 0.2396, 0.2025, 0.006], ["P", 0.6666, 0.7109, 0.1376], ["O", 0.4665, 0.2946, 0.0388], ["Tb", 0.2642, 0.5665, 0.6715], ["O", 0.3764, 0.27, 0.5861], ["Tb", 0.5978, 0.4257, 0.08], ["Tb", 0.574, 0.87, 0.8569], ["Tb", 0.0805, 0.3358, 0.2247], ["O", 0.2216, 0.227, 0.3189], ["O", 0.2201, 0.741, 0.6119], ["N", 0.6896, 0.4612, 0.8963], ["Tb", 0.0824, 0.0638, 0.026], ["Tb", 0.2099, 0.5991, 0.2], ["N", 0.1161, 0.3338, 0.5485], ["O", 0.3058, 0.7019, 0.3225], ["O", 0.4472, 0.4385, 0.7164], ["Tb", 0.8309, 0.2091, 0.1431], ["O", 0.9438, 0.2835, 0.4139], ["O", 0.4926, 0.8731, 0.4252], ["O", 0.1319, 0.4845, 0.3417], ["O", 0.9178, 0.3881, 0.1383], ["O", 0.7997, 0.57, 0.3962], ["Tb", 0.3566, 0.9268, 0.071], ["O", 0.9888, 0.9233, 0.4337], ["Tb", 0.9977, 0.7183, 0.6705], ["Tb", 0.87, 0.7678, 0.3738], ["O", 0.7365, 0.0488, 0.1829], ["O", 0.4631, 0.0451, 0.1824], ["O", 0.722, 0.5899, 0.1004], ["Tb", 0.7336, 0.2488, 0.5678], ["O", 0.7418, 0.9238, 0.423], ["N", 0.6956, 0.2465, 0.7678], ["P", 0.0161, 0.243, 0.5246], ["N", 0.0568, 0.1089, 0.5193], ["O", 0.3298, 0.9969, 0.689], ["O", 0.4325, 0.2288, 0.7929], ["N", 0.6286, 0.791, 0.0288], ["O", 0.0139, 0.1562, 0.1932], ["P", 0.1139, 0.6226, 0.922], ["Tb", 0.2573, 0.1226, 0.8217], ["Tb", 0.1733, 0.7866, 0.4318], ["Tb", 0.8808, 0.4995, 0.9969], ["O", 0.0673, 0.1529, 0.8243], ["N", 0.9822, 0.8776, 0.056], ["O", 0.2193, 0.9597, 0.9242], ["O", 0.4587, 0.5462, 0.9761], ["N", 0.6502, 0.6041, 0.5635], ["N", 0.8848, 0.3363, 0.8706], ["O", 0.7055, 0.2714, 0.9965], ["O", 0.704, 0.006, 0.884], ["N", 0.7991, 0.8001, 0.5864], ["Tb", 0.2501, 0.8455, 0.7712], ["P", 0.7466, 0.3349, 0.8657], ["P", 0.0295, 0.7711, 0.1211], ["Tb", 0.3517, 0.197, 0.1756], ["N", 0.4063, 0.7159, 0.8349], ["O", 0.8288, 0.6234, 0.7102], ["O", 0.2391, 0.4148, 0.1423], ["O", 0.6596, 0.3155, 0.2359], ["N", 0.6309, 0.4032, 0.4451], ["O", 0.809, 0.4353, 0.564], ["P", 0.7454, 0.9321, 0.5594], ["P", 0.7329, 0.6905, 0.6451], ["N", 0.058, 0.6473, 0.0564], ["O", 0.4558, 0.3255, 0.3168], ["P", 0.3669, 0.6499, 0.9524], ["Tb", 0.2872, 0.3722, 0.4377], ["Tb", 0.7896, 0.9323, 0.049], ["Tb", 0.1257, 0.0585, 0.3261], ["O", 0.4544, 0.003, 0.9221], ["O", 0.2524, 0.9603, 0.4308], ["O", 0.0734, 0.5359, 0.6549], ["O", 0.6432, 0.7329, 0.7379]]}, "structure_after_r2scan": {"lattice_angstrom": [[11.508, -0.141, 0.205], [-0.141, 11.464, 0.055], [0.205, 0.055, 11.331]], "sites_fractional": [["P", 0.7193, 0.4972, 0.4925], ["P", 0.9652, 0.9988, 0.552], ["N", 0.2536, 0.3615, 0.7654], ["Tb", 0.5574, 0.1505, 0.9123], ["O", 0.5806, 0.6866, 0.2405], ["O", 0.3604, 0.7339, 0.0526], ["O", 0.9179, 0.2486, 0.6326], ["Tb", 0.9941, 0.4997, 0.4896], ["O", 0.6286, 0.9258, 0.6452], ["N", 0.1309, 0.7213, 0.8331], ["P", 0.5799, 0.3001, 0.3592], ["O", 0.7835, 0.771, 0.1991], ["Tb", 0.4673, 0.7001, 0.4013], ["O", 0.3499, 0.5542, 0.5003], ["Tb", 0.569, 0.5521, 0.7914], ["Tb", 0.3096, 0.3784, 0.9657], ["Tb", 0.0517, 0.3613, 0.7534], ["Tb", 0.5957, 0.0083, 0.307], ["O", 0.8918, 0.0961, 0.9955], ["N", 0.8273, 0.0268, 0.5892], ["P", 0.3741, 0.3256, 0.7037], ["O", 0.054, 0.5077, 0.896], ["Tb", 0.3806, 0.0418, 0.5029], ["O", 0.2195, 0.0299, 0.1609], ["N", 0.5844, 0.1735, 0.4229], ["Tb", 0.8693, 0.1255, 0.8082], ["O", 0.0135, 0.6911, 0.4793], ["O", 0.0168, 0.9309, 0.654], ["N", 0.0643, 0.7669, 0.2508], ["N", 0.2501, 0.5728, 0.9588], ["O", 0.2405, 0.2024, 0.9972], ["P", 0.6753, 0.7092, 0.1398], ["O", 0.4637, 0.2914, 0.0349], ["Tb", 0.2723, 0.5769, 0.6746], ["O", 0.3649, 0.2683, 0.5811], ["Tb", 0.595, 0.4195, 0.0862], ["Tb", 0.5939, 0.8632, 0.8524], ["Tb", 0.0717, 0.3381, 0.2337], ["O", 0.2131, 0.2246, 0.3263], ["O", 0.2256, 0.7564, 0.6107], ["N", 0.6891, 0.4557, 0.9026], ["Tb", 0.0811, 0.0701, 0.0206], ["Tb", 0.2117, 0.5974, 0.1898], ["N", 0.1107, 0.3352, 0.5507], ["O", 0.3124, 0.7057, 0.3054], ["O", 0.4527, 0.4369, 0.6976], ["Tb", 0.8285, 0.2094, 0.1398], ["O", 0.9471, 0.2889, 0.4113], ["O", 0.4722, 0.8895, 0.425], ["O", 0.1301, 0.4925, 0.3428], ["O", 0.9164, 0.3909, 0.1395], ["O", 0.7975, 0.5711, 0.4033], ["Tb", 0.3529, 0.9318, 0.0674], ["O", 0.9753, 0.9257, 0.4352], ["Tb", 0.0189, 0.7302, 0.6716], ["Tb", 0.8708, 0.7657, 0.3767], ["O", 0.7473, 0.0421, 0.197], ["O", 0.4659, 0.0523, 0.1689], ["O", 0.7186, 0.5853, 0.1038], ["Tb", 0.7271, 0.2432, 0.5711], ["O", 0.7196, 0.905, 0.4318], ["N", 0.6915, 0.2449, 0.7722], ["P", 0.0103, 0.2454, 0.5244], ["N", 0.0425, 0.1114, 0.5145], ["O", 0.3183, 0.0075, 0.6744], ["O", 0.4276, 0.233, 0.7875], ["N", 0.6407, 0.7906, 0.0328], ["O", 0.0104, 0.161, 0.1875], ["P", 0.1222, 0.6227, 0.9266], ["Tb", 0.2466, 0.1289, 0.8059], ["Tb", 0.1821, 0.7855, 0.4231], ["Tb", 0.8798, 0.5017, 0.9974], ["O", 0.0626, 0.1621, 0.8223], ["N", 0.9888, 0.8806, 0.0496], ["O", 0.2199, 0.9672, 0.917], ["O", 0.4595, 0.5432, 0.9822], ["N", 0.6608, 0.5914, 0.5868], ["N", 0.8807, 0.3343, 0.8743], ["O", 0.6979, 0.2637, 0.0001], ["O", 0.7067, 0.0094, 0.8901], ["N", 0.8071, 0.7918, 0.5892], ["Tb", 0.2821, 0.8495, 0.7768], ["P", 0.7432, 0.3307, 0.8719], ["P", 0.0328, 0.7763, 0.1189], ["Tb", 0.3395, 0.1977, 0.1741], ["N", 0.4147, 0.697, 0.8234], ["O", 0.8609, 0.6103, 0.6952], ["O", 0.2431, 0.4047, 0.15], ["O", 0.6578, 0.309, 0.2418], ["N", 0.6274, 0.3998, 0.4512], ["O", 0.8075, 0.4242, 0.5612], ["P", 0.7374, 0.9143, 0.5669], ["P", 0.7551, 0.6762, 0.6552], ["N", 0.0555, 0.6499, 0.057], ["O", 0.454, 0.3299, 0.3185], ["P", 0.3742, 0.6458, 0.951], ["Tb", 0.28, 0.3804, 0.4348], ["Tb", 0.7954, 0.9307, 0.0543], ["Tb", 0.1067, 0.0555, 0.3207], ["O", 0.4545, 0.9815, 0.9034], ["O", 0.238, 0.9664, 0.417], ["O", 0.0874, 0.542, 0.6518], ["O", 0.6833, 0.7104, 0.7673]]}, "run_times": ["r²SCAN and HSE06 on the channel's crystal in our DFT code (4 atoms): 11 s on 16 vCPUs (Intel Xeon).", "melt, quench and vibrations of the glass with PET-MAD, 6 runs (103 atoms): 899 to 2,210 s each on 4 vCPUs (AMD EPYC, Intel Xeon).", "r²SCAN relaxation of the glass in our DFT code, 6 runs (103 atoms): 156 to 499 s each on 16 vCPUs (AMD EPYC, Intel Xeon).", "levels of the glass in our DFT code, once with HSE06 and twice with dielectric-dependent PBE0, 6 runs (103 atoms): 194 to 266 s each on 16 vCPUs (AMD EPYC).", "melt and quench of the insulator on the channel with PET-MAD, 10 runs (286 atoms): 1,397 to 1,764 s each on 16 vCPUs (AMD EPYC).", "r²SCAN relaxation of the stack in our DFT code, 10 runs (376 atoms): 423 to 1,496 s each on 16 vCPUs (AMD EPYC, Intel Xeon)."]}